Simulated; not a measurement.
{"formula": "Pd3Ag", "space_group": "Cmmm", "property": "magnetic moments under pressure", "method": {"name": "r²SCAN, from cells of slightly less and more volume with the shape and atoms relaxed, at 0 K", "program": "dft", "known_error": "In our tests of r²SCAN on three strongly magnetic metals, the net moment's fall with pressure was within 12% of the measured one in two of them, but three times too small in YFe₂, and in 29 crystals whose d ln m/d ln V was 1 or more, another meta-GGA found no magnetic order in half, and typically differed by a factor of two in the rest."}, "caution": "The crystal's structure or ground state is in some doubt; see the notes after the results.", "values": {"log_moment_slope_with_log_volume": 5.45, "hydrostatic_bulk_modulus_GPa": 160}, "structure": {"cell": {"a": 5.553, "b": 8.033, "c": 2.77}, "sites": [["Pd", "2a", 0, 0, 0], ["Pd", "4f", 0.25, 0.25, 0.5], ["Ag", "2b", 0.5, 0, 0]], "relaxed_in": "r²SCAN", "starting_structure": "a calculated one, made by putting other elements into a structure from the Materials Project or the Crystallography Open Database and relaxing it with the learned potential PET-OMat"}, "ground_state": {"method": "r²SCAN", "program": "dft", "energy_above_hull_meV_per_atom": 5, "magnetic_order": "ferromagnetic", "kind_of_order_is_decided_in_this_method": false}, "notes_on_the_results": {"notes": ["With 2% less and more volume (steps of 0.02 in ln V), and the shape and atoms relaxed, in the same magnetic order, the pressure changes by +3.39 and −3.03 GPa, which is a bulk modulus of 160 GPa. Each 1% of volume changes a by 0.33%, b by 0.34% and c by 0.33%.", "The integral of the spin density's size, which is 0.14 μB per atom, changes by −12.21% when squeezed and by +9.59% when stretched, so d ln m/d ln V is 5.45. The net moment changes by −0.058 and +0.045 μB per formula unit.", "The remaining notes are on the crystal's structure and ground state.", "The magnetic order is undecided, since the lowest states are too close to rank with confidence. DFT often gives a metal weak moments that the real one lacks, so this one's may not be real."]}, "run_times": {"this_property": ["r²SCAN relaxation in a fixed cell, 8 runs (4 atoms, 3,456 k-points, spin-polarised, 1 step): 14 to 22 s each on 16 vCPUs (AMD EPYC), summing to 2.6 min."]}}